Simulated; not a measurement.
{"what": "One Xe atom of 4 eV hits bare Pt(111), at 45° from the normal, as an ion from a plasma would", "aimed_at": "point 23 of an evenly scattered sequence, travelling at 232° from the x axis", "series": "Other records change one of the energy, the projectile, the angle, the aim and the surface.", "method": "Born–Oppenheimer dynamics on r²SCAN forces from plane-wave PAW DFT in VASP, at a cutoff of 400 eV, with the PAW files Pt and Xe_GW, the Γ point, Gaussian smearing of 0.2 eV and no dipole correction. Our script moved the atoms by velocity Verlet, with a varying time step. The slab was relaxed in r²SCAN, to forces of 0.02 eV/Å, and starts at rest, with no thermal or zero-point motion. The Xe arrives as a neutral atom with 4 eV far from the surface, and stands for an ion that has been neutralised on its way in. The atoms at the slab's back are on weak springs, with friction and a mass of at least 16 daltons, so that they take up the shock as a deep solid would. Atoms over 5.5 Å to the side of the first contact have a weaker friction, which takes up what would have spread sideways, unless the projectile has touched them or they're off their sites. Spin-polarised states are tried as atoms come loose, but only for H and for those with two or more unpaired electrons when free, and not always for fast ones, which can be taken out from 1 Å beyond a bond's length. If a trial's state is lower, and the atom or group that gains the moment is loose, that gets the difference back as motion, having been pulled back by too high a state. Otherwise the difference is lost. Whatever comes clear of the slab is taken out of the cell, and its energy is corrected for the rest of its way by calculating it and the slab apart. The run ends 60 fs after the last atom had 1 eV or was on its way out, or at a limit of time or steps. It goes on for up to 510 fs after the hardest collision while a halogen, or a projectile heavier than He, is driven in and most of the energy is potential, since it may then rebound. If a bond has changed, an atom other than H is over 2 Å from its place, or the slab has gained or lost an atom, it's then relaxed with its back held, which is a sudden quench.", "surface": "The slab was cut from the bulk crystal, with 5 atomic layers. The lowest 2 are held at the bulk's places. For this impact it was repeated sideways, to 2.33 times the area. The cell is Pt₁₄₀, over 187 Å², and 9.0 Å thick. Here only 28 atoms count as its back, and the rest are free.", "known_errors": "This is one trajectory, and no yield or mean. The first collision changes smoothly with the aim and the energy, but what leaves and what damage stays can change wholly with a shift of a few tenths of an Å, as a real surface's vibrations would bring. The surface is undamaged, where one under a plasma is soon disordered. The electrons stay in their ground state, so an ion's neutralisation energy and any heating of the electrons are left out. The usual cells' sizes and frictions were tested with the learned potential NEP89 and a ZBL repulsion, on 780 impacts of Ar at 25 to 75 eV on 13 surfaces, against cells of about 800 to 1,500 atoms, which for the amorphous ones were wider but no deeper. The projectile's fate was the same in 97%, and the energy that it kept differed by a mean 0.4% of the impact's. Where either cell lost an atom off its top, both lost as many in about 70%. The counts of broken bonds differed by 28% of their mean. In r²SCAN this method passed our check against measured scattering and trapping of noble gases on Pt and W, which doesn't test damage or sputtering. For Xe of 4 to 14 eV on Pt(111), the 89 of 96 trajectories that left at the measured angles lost a mean 47% of their energy, against 53% measured at 800 K (Rettner, Barker and Bethune, Phys. Rev. Lett. 67, 2183 (1991), read off a later replot). Their mean error was 11% of the loss, and 34% of its larger changes, of which 94% had the right sign. That met the mark that we had set beforehand. Of He atoms of 8, 15 and 25 eV on W(100), in a narrower cell of 64 atoms with the c(2×2) reconstruction, 0 of 32, 4 of 32, 9 of 32 weren't reflected, which a thin slab and a short run overstate, against 1%, 6%, 20% measured (van Gorkum and Kornelsen, Radiat. Eff. 52, 25 (1980)). That met the mark that we had set beforehand.", "depths": "Depths count down from the host's top, which is the highest atom of its own elements in the slab at rest, outside any loose molecule, and are negative above that. Bonds are judged by distance.", "first_atoms_near_the_line_of_flight_in_r²SCAN": [{"atom": "Pt", "depth_Å": 0.0, "off_the_line_by_Å": 1.63, "bonded_to": "9 Pt", "its_shortest_bond_Å": 2.77, "Bader_charge_e": -0.05}, {"atom": "Pt", "depth_Å": 0.0, "off_the_line_by_Å": 1.95, "bonded_to": "9 Pt", "its_shortest_bond_Å": 2.77, "Bader_charge_e": -0.05}, {"atom": "Pt", "depth_Å": 0.0, "off_the_line_by_Å": 0.68, "bonded_to": "9 Pt", "its_shortest_bond_Å": 2.77, "Bader_charge_e": -0.05}, {"atom": "Pt", "depth_Å": 2.33, "off_the_line_by_Å": 1.87, "bonded_to": "12 Pt", "its_shortest_bond_Å": 2.77, "Bader_charge_e": 0.04}], "outcome_in_r²SCAN": "The Xe is reflected, and keeps 2.38 eV (59.4% of its energy). Nothing else leaves within 520 fs. No bond is left broken or new.", "the_trajectory_in_r²SCAN": {"fs": 520, "steps": 92, "the_projectile's_greatest_depth_Å": -1.93, "its_closest_approaches_Å": {"Pt": 2.44}, "what_came_clear": [{"what": "Xe", "through": "the top", "clear_after_fs": 460, "kinetic_energy_far_away_eV": 2.38, "degrees_from_the_normal": 59, "turned_by_degrees": 76, "cost_of_the_rest_of_its_way_when_taken_out_eV": 0.04}], "greatest_kinetic_energy_of_one_of_the_slab's_atoms_eV": {"Pt": {"in_the_trajectory": 0.3, "from_a_head-on_collision_of_two_free_atoms": 3.85}}, "where_the_energy_is_at_the_end_eV": {"the_motion_of_all_that_left": 2.38, "the_motion_of_all_that_stayed": 0.5, "potential_energy": 0.61, "taken_up_by_friction": 0.52, "lost_by_the_total's_error": 0.0}, "some_steps": {"columns": ["fs", "the projectile's depth, Å", "its kinetic energy, eV", "its nearest atom, Å", "the slab's kinetic energy, eV", "the potential energy, eV"], "rows": [[1.3, -4.42, 4.05, "Pt 4.45", 0.0, -0.05], [27.2, -3.97, 4.09, "Pt 3.98", 0.0, -0.09], [53.7, -3.5, 4.13, "Pt 3.54", 0.0, -0.13], [80.1, -3.04, 4.06, "Pt 3.18", 0.0, -0.07], [107.0, -2.58, 3.72, "Pt 2.94", 0.01, 0.27], [135.9, -2.17, 2.89, "Pt 2.65", 0.07, 1.03], [159.9, -1.96, 2.05, "Pt 2.45", 0.3, 1.65], [171.9, -1.93, 1.89, "Pt 2.46", 0.49, 1.62], [243.9, -2.38, 2.43, "Pt 2.82", 0.48, 1.07], [315.9, -3.14, 2.54, "Pt 3.32", 0.45, 0.9], [387.9, -3.9, 2.47, "Pt 4.23", 0.9, 0.44], [459.9, -4.63, 2.42, "Pt 4.78", 0.52, 0.66], [501.9, null, null, null, 0.45, 0.69]]}}, "the_hardest_collision": {"about": "The step with the greatest force on the projectile, before anything had left. Its potential energy counts from the slab at rest and the projectile far away, and is a single point in each method on r²SCAN's structures. ", "fs": 159.9, "depth_Å": -1.96, "nearest_atom": "Pt", "distance_Å": 2.45, "r²SCAN_force_eV_per_Å": 4.8, "the_projectile's_kinetic_energy_eV": 2.05, "potential_energy_eV": {"r²SCAN": 1.65, "r²SCAN+rVV10": 1.32, "PBEsol": 1.12, "RPBE": 2.41}, "the_methods'_spread": "1.29 eV, which is 32% of the impact's energy"}, "starting_structure": {"about": "36 atoms at and beneath the first contact, relaxed in r²SCAN. All places are in Cartesian Å, with x and y from the aim, and z from the host's top. The line of flight crosses x = y = 0 at z = 2.00.", "cell": [[14.422, 2.776, 0.0], [-9.615, 11.102, 0.0], [0.0, 0.0, 23.0]], "atoms": ["Pt 1.04 -1.05 0.00", "Pt -1.36 0.34 0.00", "Pt -1.36 3.12 0.00", "Pt 3.45 3.12 0.00", "Pt 3.45 -2.43 0.00", "Pt -3.77 1.73 0.00", "Pt 1.04 -3.82 0.00", "Pt 5.85 1.73 0.00", "Pt 3.45 5.89 0.00", "Pt -3.77 4.51 0.00", "Pt 1.04 1.73 0.00", "Pt 3.45 0.34 0.00", "Pt 1.04 4.51 0.00", "Pt -1.36 -2.43 0.00", "Pt -3.76 -1.05 0.00", "Pt -1.36 5.89 0.00", "Pt 5.85 -1.04 0.00", "Pt 0.24 0.35 -2.33", "Pt 2.65 1.73 -2.33", "Pt 0.24 3.12 -2.33", "Pt 2.65 -1.04 -2.33", "Pt -2.16 1.73 -2.33", "Pt 0.24 -2.43 -2.33", "Pt -2.16 -1.04 -2.33", "Pt 2.65 4.51 -2.33", "Pt 5.05 0.35 -2.33", "Pt -2.16 4.51 -2.33", "Pt 5.05 3.12 -2.33", "Pt 0.24 5.90 -2.33", "Pt 2.65 -3.82 -2.33", "Pt -4.56 0.34 -2.33", "Pt 1.85 0.35 -4.62", "Pt -0.56 1.74 -4.62", "Pt -0.56 -1.04 -4.62", "Pt 1.84 3.12 -4.62", "Pt 1.85 -2.43 -4.62"]}, "run_times": ["r²SCAN relaxation in VASP (140 atoms): 4,048 s on 32 vCPUs (AMD EPYC).", "single points of a free atom or molecule in VASP, in several spin states (r²SCAN) (1 atoms): 139 s on 16 vCPUs (AMD EPYC).", "a leg of a r²SCAN trajectory in VASP (141 atoms): 9,573 s on 32 vCPUs (Intel Xeon).", "single points in VASP (r²SCAN, r²SCAN+rVV10, PBEsol, RPBE), 2 runs (140 to 141 atoms): 1,139 to 1,225 s each on 32 vCPUs (AMD EPYC, Intel Xeon).", "single points of a free atom or molecule in VASP, in several spin states (r²SCAN, r²SCAN+rVV10, PBEsol, RPBE) (1 atoms): 111 s on 16 vCPUs (AMD EPYC).", "r²SCAN single point in VASP, with Bader's charges by critic2 (140 atoms): 1,088 s on 32 vCPUs (Intel Xeon)."]}